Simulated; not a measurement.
{"formula": "Bi4Ti3O12", "space_group": "Cc", "property": "phonon spectrum", "method": {"name": "harmonic phonons by finite displacements in r²SCAN", "program": "The DFT code for the forces and phonopy 4.13 for the interpolation, with our own scripts for the force constants and sums", "known_error": "In our tests of r²SCAN on insulators without moments, the highest optical frequency at Γ, without any longitudinal shift, was typically 1.3% from the measured one (91 crystals) and the entropy at 298 K 1.2% (62), with nine in ten within about 6 and 4%, but one soft polar mode was 30% too low."}, "notes": ["The force constants are from frozen waves at 6 distinct wavevectors, on a superlattice that is at least 10 Å across.", "The LO–TO splitting is from Born charges and ε∞ found by perturbation theory with r²SCAN.", "The optical frequencies at Γ are without the shift of the longitudinal modes.", "The sums over the modes are given whether or not the crystal survives to each temperature, and leave out anharmonicity and thermal expansion.", "An instability between the calculated wavevectors could be missed, as could a weak one to a uniform strain.", "The Debye temperature is that of a Debye spectrum with the same mean frequency, and can lie far from the usual one, which rests on the sound waves.", "The dispersion's lines are in the reciprocal axes of the conventional cell, and run from Γ up to the wave that doubles the primitive cell. A point with * is interpolated, which is least sure for the lowest branches, and can make a real mode imaginary. At ζ = 0 the longitudinal modes have their shift for that direction. Only the lowest and the highest modes are listed, and … stands for the rest.", "Wavevectors q are in the reciprocal axes of the conventional cell.", "The vibrations are calculated without spin–orbit coupling, which can shift them with such heavy atoms.", "The remaining notes are on the crystal's structure and ground state.", "With spin–orbit coupling a gap in r²SCAN is usually too narrow, so it needn't be nearer the real one than the gap without."], "caution": "The crystal's structure or ground state is in some doubt; see the notes after the results.", "values": {"has_imaginary_modes": false, "highest_frequency_cm-1": 876, "optical_frequencies_at_gamma_cm-1": [23, 32, 43, 45, 49, 55, 57, 62, 66, 69, 72, 74, 76, 90, 92, 97, 100, 106, 109, 111, 119, 125, 135, 135, 141, 150, 154, 155, 158, 163, 173, 176, 177, 183, 188, 195, 195, 205, 212, 213, 216, 227, 227, 233, 244, 245, 250, 252, 255, 263, 264, 270, 270, 279, 287, 289, 292, 304, 307, 316, 316, 325, 331, 331, 334, 352, 354, 360, 361, 369, 369, 376, 386, 386, 388, 390, 398, 402, 405, 409, 418, 440, 441, 450, 459, 463, 466, 479, 485, 489, 494, 509, 513, 520, 524, 528, 545, 546, 559, 560, 568, 592, 610, 650, 659, 696, 776, 791, 800, 815, 861], "highest_longitudinal_frequency_at_gamma_cm-1": 876, "frequencies_at_zone_boundary_cm-1": {"q = (1, 0, 0)": [17, 23, 25, 27, 40, 41, 42, 50, 55, 58, 63, 65, 72, 73, 75, 80, 92, 98, 98, 100, 105, 108, 111, 118, 128, 133, 136, 141, 152, 154, 154, 161, 169, 176, 179, 184, 189, 190, 193, 202, 204, 209, 214, 216, 228, 230, 236, 241, 244, 250, 254, 262, 262, 267, 273, 275, 283, 284, 290, 293, 304, 307, 316, 316, 326, 330, 331, 334, 352, 354, 360, 368, 369, 374, 382, 384, 387, 390, 398, 402, 405, 410, 418, 437, 440, 450, 456, 462, 465, 466, 480, 485, 494, 502, 512, 521, 523, 528, 545, 545, 559, 559, 567, 584, 598, 612, 659, 668, 696, 776, 800, 815, 826, 876], "q = (0, 0, 1/2)": [37, 37, 47, 47, 55, 55, 58, 58, 61, 61, 67, 67, 76, 76, 81, 81, 92, 92, 101, 101, 114, 114, 138, 138, 149, 149, 152, 152, 159, 159, 165, 165, 176, 176, 187, 187, 194, 194, 202, 202, 212, 212, 227, 227, 237, 237, 246, 246, 263, 263, 268, 268, 285, 285, 293, 293, 301, 301, 304, 304, 316, 316, 323, 323, 329, 329, 334, 334, 350, 350, 364, 364, 379, 379, 382, 382, 392, 392, 400, 400, 421, 421, 428, 428, 435, 435, 453, 453, 460, 460, 476, 476, 496, 496, 500, 500, 515, 515, 537, 537, 555, 555, 591, 591, 654, 654, 680, 680, 765, 765, 781, 781, 806, 806], "q = (1, 0, 1/2)": [38, 38, 48, 48, 54, 54, 57, 57, 63, 63, 68, 68, 73, 73, 84, 84, 90, 90, 102, 102, 114, 114, 138, 138, 146, 146, 152, 152, 163, 163, 167, 167, 173, 173, 184, 184, 192, 192, 204, 204, 213, 213, 229, 229, 235, 235, 248, 248, 265, 265, 268, 268, 280, 280, 292, 292, 301, 301, 304, 304, 315, 315, 325, 325, 329, 329, 338, 338, 345, 345, 366, 366, 379, 379, 382, 382, 391, 391, 400, 400, 421, 421, 426, 426, 436, 436, 456, 456, 463, 463, 470, 470, 497, 497, 501, 501, 520, 520, 530, 530, 557, 557, 591, 591, 654, 654, 680, 680, 765, 765, 781, 781, 806, 806], "q = (1/2, 1/2, 0)": [38, 40, 42, 49, 50, 52, 57, 62, 64, 69, 72, 75, 77, 77, 77, 83, 85, 88, 90, 94, 109, 112, 116, 117, 128, 133, 145, 149, 155, 159, 162, 172, 175, 178, 183, 186, 188, 202, 210, 213, 216, 223, 224, 232, 249, 254, 258, 262, 265, 269, 276, 279, 282, 287, 291, 295, 299, 301, 309, 313, 314, 316, 326, 332, 336, 338, 340, 344, 346, 347, 353, 359, 362, 364, 367, 372, 374, 379, 399, 400, 410, 414, 423, 428, 437, 442, 448, 453, 459, 470, 475, 481, 488, 495, 499, 516, 522, 524, 526, 530, 559, 568, 610, 619, 621, 652, 678, 704, 757, 766, 784, 785, 801, 813], "q = (1/2, 1/2, 1/2)": [38, 40, 42, 44, 49, 49, 58, 58, 63, 64, 68, 68, 72, 73, 77, 78, 90, 91, 107, 108, 130, 132, 136, 138, 144, 147, 149, 155, 157, 158, 163, 165, 168, 170, 185, 187, 195, 195, 199, 200, 215, 215, 233, 236, 246, 248, 251, 252, 262, 263, 271, 272, 285, 287, 299, 300, 301, 301, 314, 314, 317, 318, 334, 335, 348, 349, 354, 355, 362, 364, 374, 378, 382, 383, 384, 388, 390, 392, 421, 422, 427, 428, 430, 433, 441, 450, 451, 460, 476, 480, 486, 488, 489, 490, 498, 499, 508, 509, 529, 529, 548, 548, 565, 565, 647, 647, 660, 660, 756, 756, 776, 776, 790, 790]}, "dispersion_cm-1": {"(ζ, 0, 0)": {"ζ = 0": [0, 0, 0, 23, 38, 45, 49, 53, 57, 62, 66, 67, 72, 73, 76, 81, 90, "…", 776, 800, 815, 826, 876], "ζ = 1/2*": [12, 14, 19, 24, 36, 43, 50, 53, 54, 62, 62, 66, 72, 73, 76, "…", 776, 800, 815, 826, 876], "ζ = 1": [17, 23, 25, 27, 40, 41, 42, 50, 55, 58, 63, 65, 72, 73, 75, "…", 776, 800, 815, 826, 876]}, "(0, ζ, 0)": {"ζ = 0": [0, 0, 0, 28, 32, 43, 45, 50, 55, 57, 62, 66, 69, 72, 74, 76, 90, "…", 776, 791, 800, 815, 861], "ζ = 1/2*": [38, 40, 42, 49, 50, 52, 57, 62, 65, 68, 72, 75, 76, 77, 78, "…", 766, 784, 785, 801, 813], "ζ = 1": [17, 23, 25, 27, 40, 41, 42, 50, 55, 58, 63, 65, 72, 73, 75, "…", 776, 800, 815, 826, 876]}, "(0, 0, ζ)": {"ζ = 0": [0, 0, 0, 23, 35, 44, 45, 49, 55, 57, 62, 66, 69, 72, 74, 76, 90, "…", 776, 792, 800, 815, 861], "ζ = 1/4*": [25, 27, 39, 42, 45, 49, 51, 54, 59, 60, 66, 67, 72, 74, 78, "…", 775, 782, 801, 808, 832], "ζ = 1/2": [37, 37, 47, 47, 55, 55, 58, 58, 61, 61, 67, 67, 76, 76, 81, 81, 92, 92, 101, 101, 114, 114, 138, 138, 149, 149, 152, 152, 159, 159, "…", 654, 654, 680, 680, 765, 765, 781, 781, 806, 806]}}, "density_of_states": {"bin_width_cm-1": 50, "percent_of_modes": [4, 12, 7, 10, 8, 9, 10, 9, 7, 6, 6, 2, 2, 2, 1, 3, 1, 0]}, "mean_frequency_cm-1": 316, "mean_frequency_by_element_cm-1": {"Bi": 95, "Ti": 321, "O": 389}, "debye_temperature_of_the_mean_frequency_K": 607, "widest_gap_cm-1": 0, "zero_point_energy_meV_per_atom": 58.8, "vibrational_free_energy_meV_per_atom": {"50 K": 58, "100 K": 56, "200 K": 43, "298 K": 23, "600 K": -77, "1000 K": -266}, "vibrational_entropy_J_per_K_mol_atoms": {"50 K": 2.8, "100 K": 7.4, "200 K": 16.3, "298 K": 23.6, "600 K": 39.0, "1000 K": 51.2}, "isochoric_heat_capacity_J_per_K_mol_atoms": {"50 K": 4.4, "100 K": 9.4, "200 K": 16.4, "298 K": 20.0, "600 K": 23.4, "1000 K": 24.4}, "isochoric_specific_heat_at_298_K_J_per_g_K": 0.324, "mean_on_site_force_constant_N_per_m": {"Bi": 173, "Ti": 367, "O": 173}, "rms_displacement_along_one_axis_at_298_K_Å": {"Bi": 0.097, "Ti": 0.075, "O": 0.098}, "rms_displacement_along_one_axis_at_0_K_Å": {"Bi": 0.034, "Ti": 0.039, "O": 0.06}, "rms_displacement_by_axis_at_298_K_Å": {"Bi": {"a": 0.106, "b": 0.096, "c": 0.089}, "Ti": {"a": 0.082, "b": 0.072, "c": 0.069}, "O": {"a": 0.103, "b": 0.098, "c": 0.094}}}, "structure": {"cell": {"a": 33.182, "b": 5.397, "c": 5.457, "beta": 90.08}, "sites": [["Bi", "4a", 0, 0.2411, 0], ["Bi", "4a", 0.0768, 0.2506, 0.4926], ["Bi", "4a", 0.2231, 0.2552, 0.474], ["Bi", "4a", 0.3564, 0.2501, 0.4682], ["Ti", "4a", 0.161, 0.2487, 0.9239], ["Ti", "4a", 0.2917, 0.2468, 0.9266], ["Ti", "4a", 0.4182, 0.2478, 0.921], ["O", "4a", 0.0394, 0.4969, 0.2196], ["O", "4a", 0.0395, 0.0021, 0.7149], ["O", "4a", 0.1088, 0.2155, 0.9177], ["O", "4a", 0.1687, 0.4665, 0.6263], ["O", "4a", 0.1787, 0.0148, 0.1738], ["O", "4a", 0.234, 0.3142, 0.879], ["O", "4a", 0.2844, 0.0405, 0.6053], ["O", "4a", 0.3014, 0.4702, 0.1718], ["O", "4a", 0.3503, 0.1766, 0.8757], ["O", "4a", 0.4014, 0.4706, 0.1771], ["O", "4a", 0.4148, 0.0499, 0.6033], ["O", "4a", 0.471, 0.301, 0.9094]], "relaxed_in": "r²SCAN", "starting_structure": "a calculated one from the Materials Project"}, "ground_state": {"method": "r²SCAN", "program": "dft", "energy_above_hull_meV_per_atom": 0, "magnetic_order": "none"}, "notes_on_the_results": {"notes": ["The zone's boundary is listed only where a wave doubles the cell. The softest mode there has 90% of its kinetic energy on Bi, and moves the atoms mostly along b. Bi moves furthest.", "The spectrum has no gap wider than 6 cm⁻¹.", "The remaining notes are on the crystal's structure and ground state.", "The ground state's band edges weren't searched for again with spin–orbit coupling, so its gap with that may be too wide.", "Without spin–orbit coupling, a wide gap in r²SCAN of an oxide of Bi is typically within about 10% of the measured edge of absorption."]}, "run_times": {"this_property": ["r²SCAN single point, 514 runs: from 21 s (38 atoms, 72 k-points) to 7.1 min (76 atoms, 36 k-points) on 16 vCPUs, summing to 22 h.", "r²SCAN DFPT permittivity and Born charges with their ground state (38 atoms, 30 k-points, further k-points of its own for the field's response): 7 s on one H100 GPU.", "phonopy, phonon spectrum and thermal properties from given force constants (38 atoms): 44 s on 4 vCPUs (Intel Xeon).", "phonopy, phonon density of states from given force constants (38 atoms): 14 s on 4 vCPUs (Intel Xeon).", "phonopy, phonon dispersion from given force constants (38 atoms): 2 s on 4 vCPUs (Intel Xeon).", "Together these used 352 vCPU-hours and 7 s of an H100."]}}